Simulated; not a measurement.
{"material": "β-Al₀.₂₅In₀.₂₅Ga₁.₅O₃/β-AlGaO₃ on β-Ga₂O₃(001)", "family": "junctions of β-Ga₂O₃'s alloys", "design": {"substrate": "beta-Ga2O3", "face": "001", "first": "beta-Al0.25In0.25Ga1.5O3", "second": "beta-AlGaO3"}, "junction": "β-Al₀.₂₅In₀.₂₅Ga₁.₅O₃/β-AlGaO₃ on β-Ga₂O₃(001)", "structure": "β-gallia", "substrate": "β-Ga₂O₃", "face": "(001)", "method": {"program": "dft", "version": "0.2.0 for most permittivities and relaxations of superlattices", "settings": "PAW at 520 eV. Each layer is relaxed in r²SCAN as a strained bulk crystal. Its band edges are those of a dielectric-dependent hybrid, which is PBE0 with its share of exact exchange set once to the inverse of the layer's electronic permittivity in r²SCAN. r²SCAN adds the shifts from a finer k-mesh and from spin–orbit coupling. The potentials at the atoms of an r²SCAN superlattice line up the two layers, whose middles are held while the interfaces relax, and the barriers are the mean of its two interfaces'."}, "check_against_measurements": {"summary": "The barrier for electrons was compared with 10 measured junctions of β-(Al,Ga)₂O₃ on β-Ga₂O₃ (Bhuiyan et al., 2020, 2021 and 2023; Wakabayashi et al., 2018), each a valence offset from photoemission plus measured gaps, with up to 52% Al, which was rounded to eighths. Its mean error was 0.07 eV in a value and 0.12 eV in a change between two junctions, but nine of the ten come from one laboratory and are uncertain by 0.15 to 0.2 eV, and four are on (100), which isn't offered here since its calculated value depends by up to 0.2 eV on where the alloy's cell is cut. The barrier for holes, on which the type of alignment rests, failed its check, and the face's effect, alloys with In or more Al, other substrates and the gaps are unchecked.", "properties": {"barrier for electrons": {"bar": "met", "least_change_taken_as_resolved": "0.2 eV"}}, "failed": {"barrier for holes": "an error in a change of 0.133 eV, against a bar of 0.06 and 0.125 for predicting no change"}}, "warnings": "An alloy is one small ordered cell, the interfaces are undoped, and the atoms don't vibrate. Whether a layer could be grown, or would relax its strain, separate or take another structure, is untested.", "definitions": "The barrier for electrons is the second layer's conduction edge less the first's, and that for holes is the first's valence edge less the second's. Of the four methods, the last is the result, and the only one that the check against measurements speaks of. The substrate only sets the lattice in the plane. Strain is positive under tension, against a lattice that in an alloy is interpolated linearly between calculated ones.", "barriers_from_the_first_layer_into_the_second_eV": {"r²SCAN": {"electrons": 0.777, "holes": -0.071}, "HSE06": {"electrons": 0.757, "holes": -0.045}, "dielectric-dependent hybrid": {"electrons": 0.866, "holes": 0.142}, "that hybrid with spin–orbit coupling": {"electrons": 0.866, "holes": 0.142}}, "calculated_alignment": "straddling (type I)", "layers": [{"material": "β-Al₀.₂₅In₀.₂₅Ga₁.₅O₃", "is_an_ordered_model_of_an_alloy": true, "strains_along_the_cell_vectors_in_the_plane_percent": [-1.02, -1.01], "principal_strains_in_the_plane_percent": [-1.02, -1.01], "strain_along_the_growth_percent": 0.82, "mean_bonds_A": {"In–O": 2.133, "Al–O": 1.945, "Ga–O": 2.001, "Ga–O in tetrahedra": 1.843}, "electronic_permittivity_r2scan": 3.7, "share_of_exact_exchange": 0.27, "orbitals_of_the_edges_r2scan": {"valence": {"O 2p": 0.981, "Ga 4p": 0.007, "Ga 3d": 0.005}, "conduction": {"O 2s": 0.305, "O 2p": 0.037, "In 5s": 0.124, "Al 3s": 0.037, "Ga 4s": 0.48, "Ga 4p": 0.015}}, "gap_eV": {"r²SCAN": 2.997, "HSE06": 4.113, "dielectric-dependent hybrid": 5.035, "that hybrid with spin–orbit coupling": 5.036}, "structure_before_relaxing_A": {"symbols": ["O", "O", "O", "O", "O", "O", "O", "O", "O", "O", "O", "O", "In", "Al", "Ga", "Ga", "Ga", "Ga", "Ga", "Ga"], "cell": [[12.254, 0.0, 0.0], [0.0, 3.039, 0.0], [-1.356653, 0.0, 5.714983]], "positions": [[1.872678, 0.0, 0.628648], [7.999678, 1.5195, 0.628648], [5.729324, 0.0, 1.468751], [11.856324, 1.5195, 1.468751], [9.541201, 0.0, 2.497448], [3.414201, 1.5195, 2.497448], [1.356146, 0.0, 3.217535], [7.483146, 1.5195, 3.217535], [5.168023, 0.0, 4.246232], [-0.958977, 1.5195, 4.246232], [9.024669, 0.0, 5.086335], [2.897669, 1.5195, 5.086335], [7.661651, 0.0, 1.794505], [1.534651, 1.5195, 1.794505], [3.235696, 0.0, 3.920478], [9.362696, 1.5195, 3.920478], [10.873026, 0.0, 1.171571], [4.746026, 1.5195, 1.171571], [0.024321, 0.0, 4.543411], [6.151321, 1.5195, 4.543411]]}, "structure_after_relaxing_A": {"symbols": ["O", "O", "O", "O", "O", "O", "O", "O", "O", "O", "O", "O", "In", "Al", "Ga", "Ga", "Ga", "Ga", "Ga", "Ga"], "cell": [[12.254, 0.0, 0.0], [0.0, 3.039, 0.0], [-1.344973, 0.0, 5.726846]], "positions": [[1.863826, -0.0, 0.700384], [8.060545, 1.5195, 0.471579], [5.551472, -0.0, 1.361045], [11.958972, 1.5195, 1.504156], [9.684866, 0.0, 2.599188], [3.313929, 1.5195, 2.453299], [1.331437, -0.0, 3.173533], [7.534432, 1.5195, 3.350351], [5.105568, -0.0, 4.176462], [-0.862609, 1.5195, 4.330888], [9.162024, 0.0, 5.180078], [2.814063, 1.5195, 5.012792], [7.634461, -0.0, 1.816306], [1.510571, 1.5195, 1.824376], [3.195751, -0.0, 3.849309], [9.488, 1.5195, 4.024526], [10.966371, 0.0, 1.237881], [4.564347, 1.5195, 1.074418], [0.121343, 0.0, 4.620053], [6.090899, 1.5195, 4.50784]]}}, {"material": "β-AlGaO₃", "is_an_ordered_model_of_an_alloy": true, "strains_along_the_cell_vectors_in_the_plane_percent": [1.85, 2.19], "principal_strains_in_the_plane_percent": [1.85, 2.19], "strain_along_the_growth_percent": -1.2, "mean_bonds_A": {"Al–O": 1.953, "Ga–O in tetrahedra": 1.854}, "electronic_permittivity_r2scan": 3.37, "share_of_exact_exchange": 0.297, "orbitals_of_the_edges_r2scan": {"valence": {"O 2p": 0.987, "Ga 3d": 0.01}, "conduction": {"O 2s": 0.306, "O 2p": 0.055, "Al 3s": 0.208, "Ga 4s": 0.427}}, "gap_eV": {"r²SCAN": 3.703, "HSE06": 4.825, "dielectric-dependent hybrid": 6.044, "that hybrid with spin–orbit coupling": 6.044}, "structure_before_relaxing_A": {"symbols": ["O", "O", "O", "O", "O", "O", "O", "O", "O", "O", "O", "O", "Al", "Al", "Al", "Al", "Ga", "Ga", "Ga", "Ga"], "cell": [[12.254, 0.0, 0.0], [0.0, 3.039, 0.0], [-1.359069, 0.0, 5.479847]], "positions": [[1.872412, 0.0, 0.602783], [7.999412, 1.5195, 0.602783], [5.728703, 0.0, 1.408321], [11.855703, 1.5195, 1.408321], [9.540145, 0.0, 2.394693], [3.413145, 1.5195, 2.394693], [1.354786, 0.0, 3.085154], [7.481786, 1.5195, 3.085154], [5.166228, 0.0, 4.071526], [-0.960772, 1.5195, 4.071526], [9.022519, 0.0, 4.877064], [2.895519, 1.5195, 4.877064], [7.660892, 0.0, 1.720672], [1.533892, 1.5195, 1.720672], [3.234039, 0.0, 3.759175], [9.361039, 1.5195, 3.759175], [10.872531, 0.0, 1.123369], [4.745531, 1.5195, 1.123369], [0.0224, 0.0, 4.356478], [6.1494, 1.5195, 4.356478]]}, "structure_after_relaxing_A": {"symbols": ["O", "O", "O", "O", "O", "O", "O", "O", "O", "O", "O", "O", "Al", "Al", "Al", "Al", "Ga", "Ga", "Ga", "Ga"], "cell": [[12.254, 0.0, 0.0], [0.0, 3.039, 0.0], [-1.439284, 0.0, 5.479322]], "positions": [[1.796307, -0.0, 0.633096], [7.923307, 1.5195, 0.633096], [5.776248, -0.0, 1.439448], [11.903248, 1.5195, 1.439448], [9.463234, 0.0, 2.381078], [3.336234, 1.5195, 2.381078], [1.351483, -0.0, 3.098244], [7.478483, 1.5195, 3.098244], [5.038468, -0.0, 4.039874], [-1.088532, 1.5195, 4.039874], [9.01841, 0.0, 4.846226], [2.89141, 1.5195, 4.846226], [7.634538, -0.0, 1.730602], [1.507538, 1.5195, 1.730602], [3.180178, 0.0, 3.74872], [9.307178, 1.5195, 3.74872], [10.885902, -0.0, 1.147825], [4.758902, 1.5195, 1.147825], [-0.071186, 0.0, 4.331497], [6.055814, 1.5195, 4.331497]]}}], "superlattice": {"thicknesses_A": {"β-Al₀.₂₅In₀.₂₅Ga₁.₅O₃": 14.3, "β-AlGaO₃": 13.7}, "atoms_held": [1, 4, 7, 10, 13, 16, 19, 21, 23, 25, 26, 28, 31, 34, 37, 39, 41, 44, 46, 48, 51, 53, 54, 56, 58, 60, 63, 66, 69, 72, 75, 78, 80, 82, 85, 88, 91, 93, 95, 98], "structure_before_relaxing_A": {"symbols": ["O", "O", "O", "O", "O", "O", "O", "O", "O", "O", "O", "O", "O", "O", "O", "O", "O", "O", "O", "O", "O", "O", "O", "O", "O", "O", "O", "O", "O", "O", "In", "In", "In", "Al", "Al", "Al", "Ga", "Ga", "Ga", "Ga", "Ga", "Ga", "Ga", "Ga", "Ga", "Ga", "Ga", "Ga", "Ga", "Ga", "O", "O", "O", "O", "O", "O", "O", "O", "O", "O", "O", "O", "O", "O", "O", "O", "O", "O", "O", "O", "O", "O", "O", "O", "O", "O", "O", "O", "O", "O", "Al", "Al", "Al", "Al", "Al", "Al", "Al", "Al", "Al", "Al", "Ga", "Ga", "Ga", "Ga", "Ga", "Ga", "Ga", "Ga", "Ga", "Ga"], "cell": [[12.254, 0.0, 0.0], [0.0, 3.039, 0.0], [5.293358, 0.0, 28.01542]], "positions": [[1.863826, 0.0, 0.700384], [12.772853, 0.0, 6.42723], [11.42788, 0.0, 12.154076], [8.060545, 1.5195, 0.471579], [6.715572, 1.5195, 6.198425], [5.370599, 1.5195, 11.925271], [5.551472, 0.0, 1.361045], [4.206499, 0.0, 7.087891], [2.861526, 0.0, 12.814737], [11.958972, 1.5195, 1.504156], [10.613999, 1.5195, 7.231002], [9.269026, 1.5195, 12.957848], [9.684866, 0.0, 2.599188], [8.339893, 0.0, 8.326034], [6.99492, 0.0, 14.05288], [3.313929, 1.5195, 2.453299], [1.968956, 1.5195, 8.180145], [12.877983, 1.5195, 13.906991], [1.331437, 0.0, 3.173533], [12.240464, 0.0, 8.900379], [7.534432, 1.5195, 3.350351], [6.189459, 1.5195, 9.077197], [5.105568, 0.0, 4.176462], [3.760595, 0.0, 9.903308], [11.391391, 1.5195, 4.330888], [10.046418, 1.5195, 10.057734], [9.162024, 0.0, 5.180078], [7.817051, 0.0, 10.906924], [2.814063, 1.5195, 5.012792], [13.72309, 1.5195, 10.739638], [7.634461, 0.0, 1.816306], [6.289488, 0.0, 7.543152], [4.944515, 0.0, 13.269998], [1.510571, 1.5195, 1.824376], [12.419598, 1.5195, 7.551222], [11.074625, 1.5195, 13.278068], [3.195751, 0.0, 3.849309], [1.850778, 0.0, 9.576155], [9.488, 1.5195, 4.024526], [8.143027, 1.5195, 9.751372], [10.966371, 0.0, 1.237881], [9.621398, 0.0, 6.964727], [8.276425, 0.0, 12.691573], [4.564347, 1.5195, 1.074418], [3.219374, 1.5195, 6.801264], [14.128401, 1.5195, 12.52811], [12.375343, 0.0, 4.620053], [11.03037, 0.0, 10.346899], [6.090899, 1.5195, 4.50784], [4.745926, 1.5195, 10.234686], [9.968232, 0.0, 17.689872], [8.528948, 0.0, 23.169194], [3.841232, 1.5195, 17.689872], [14.655948, 1.5195, 23.169194], [13.948173, 0.0, 18.496224], [12.508889, 0.0, 23.975546], [7.821173, 1.5195, 18.496224], [6.381889, 1.5195, 23.975546], [5.381159, 0.0, 19.437854], [16.195875, 0.0, 24.917176], [11.508159, 1.5195, 19.437854], [10.068875, 1.5195, 24.917176], [10.962692, 0.0, 14.675698], [9.523408, 0.0, 20.15502], [8.084124, 0.0, 25.634342], [4.835692, 1.5195, 14.675698], [15.650408, 1.5195, 20.15502], [14.211124, 1.5195, 25.634342], [14.649677, 0.0, 15.617328], [13.210393, 0.0, 21.09665], [11.771109, 0.0, 26.575972], [8.522677, 1.5195, 15.617328], [7.083393, 1.5195, 21.09665], [5.644109, 1.5195, 26.575972], [6.375619, 0.0, 16.42368], [4.936335, 0.0, 21.903002], [15.751051, 0.0, 27.382324], [12.502619, 1.5195, 16.42368], [11.063335, 1.5195, 21.903002], [9.624051, 1.5195, 27.382324], [3.552463, 0.0, 18.787378], [14.367179, 0.0, 24.2667], [9.679463, 1.5195, 18.787378], [8.240179, 1.5195, 24.2667], [12.791387, 0.0, 15.326174], [11.352103, 0.0, 20.805496], [9.912819, 0.0, 26.284818], [6.664387, 1.5195, 15.326174], [5.225103, 1.5195, 20.805496], [16.039819, 1.5195, 26.284818], [6.803827, 0.0, 18.204601], [5.364543, 0.0, 23.683923], [12.930827, 1.5195, 18.204601], [11.491543, 1.5195, 23.683923], [9.540023, 0.0, 15.908951], [8.100739, 0.0, 21.388273], [6.661455, 0.0, 26.867595], [3.413023, 1.5195, 15.908951], [14.227739, 1.5195, 21.388273], [12.788455, 1.5195, 26.867595]]}, "structure_after_relaxing_A": {"symbols": ["O", "O", "O", "O", "O", "O", "O", "O", "O", "O", "O", "O", "O", "O", "O", "O", "O", "O", "O", "O", "O", "O", "O", "O", "O", "O", "O", "O", "O", "O", "In", "In", "In", "Al", "Al", "Al", "Ga", "Ga", "Ga", "Ga", "Ga", "Ga", "Ga", "Ga", "Ga", "Ga", "Ga", "Ga", "Ga", "Ga", "O", "O", "O", "O", "O", "O", "O", "O", "O", "O", "O", "O", "O", "O", "O", "O", "O", "O", "O", "O", "O", "O", "O", "O", "O", "O", "O", "O", "O", "O", "Al", "Al", "Al", "Al", "Al", "Al", "Al", "Al", "Al", "Al", "Ga", "Ga", "Ga", "Ga", "Ga", "Ga", "Ga", "Ga", "Ga", "Ga"], "cell": [[12.254, 0.0, 0.0], [0.0, 3.039, 0.0], [5.293358, 0.0, 28.01542]], "positions": [[1.829366, 0.0, 0.699067], [12.772853, 0.0, 6.42723], [11.446507, 0.0, 12.151222], [8.112267, 1.5195, 0.474036], [6.715572, 1.5195, 6.198425], [5.358491, 1.5195, 11.913761], [5.566276, 0.0, 1.438622], [4.206499, 0.0, 7.087891], [2.83366, 0.0, 12.787465], [11.939501, 1.5195, 1.495417], [10.613999, 1.5195, 7.231002], [9.281788, 1.5195, 12.950683], [9.692144, 0.0, 2.60112], [8.339893, 0.0, 8.326034], [6.957836, 0.0, 14.007581], [3.30152, 1.5195, 2.453655], [1.968956, 1.5195, 8.180145], [12.877662, 1.5195, 13.938971], [1.325026, 0.0, 3.173352], [12.240464, 0.0, 8.900379], [7.538776, 1.5195, 3.354567], [6.189459, 1.5195, 9.077197], [5.097311, 0.0, 4.200042], [3.760595, 0.0, 9.903308], [11.391985, 1.5195, 4.337631], [10.046418, 1.5195, 10.057734], [9.162024, 0.0, 5.180078], [7.815795, 0.0, 10.901906], [2.814063, 1.5195, 5.012792], [13.709071, 1.5195, 10.735272], [7.651746, 0.0, 1.812501], [6.289488, 0.0, 7.543152], [4.900643, 0.0, 13.240529], [1.491117, 1.5195, 1.828293], [12.419598, 1.5195, 7.551222], [11.0948, 1.5195, 13.270428], [3.192613, 0.0, 3.849588], [1.850778, 0.0, 9.576155], [9.488984, 1.5195, 4.021997], [8.143027, 1.5195, 9.751372], [10.945806, 0.0, 1.210584], [9.621398, 0.0, 6.964727], [8.270468, 0.0, 12.679078], [4.593384, 1.5195, 1.115205], [3.219374, 1.5195, 6.801264], [14.095062, 1.5195, 12.526306], [12.375343, 0.0, 4.620053], [11.03305, 0.0, 10.340386], [6.090899, 1.5195, 4.50784], [4.742815, 1.5195, 10.221402], [9.986666, 0.0, 17.697859], [8.528948, 0.0, 23.169194], [3.825018, 1.5195, 17.694121], [14.655948, 1.5195, 23.169194], [13.948173, 0.0, 18.496224], [12.513502, 0.0, 23.987323], [7.821173, 1.5195, 18.496224], [6.37678, 1.5195, 23.965424], [5.381159, 0.0, 19.437854], [16.212792, 0.0, 24.936124], [11.508159, 1.5195, 19.437854], [10.062089, 1.5195, 24.904454], [10.941904, 0.0, 14.64039], [9.523408, 0.0, 20.15502], [8.06684, 0.0, 25.622486], [4.842092, 1.5195, 14.79331], [15.650408, 1.5195, 20.15502], [14.233853, 1.5195, 25.621915], [14.635568, 0.0, 15.553546], [13.210393, 0.0, 21.09665], [11.736379, 0.0, 26.575961], [8.573968, 1.5195, 15.635579], [7.083393, 1.5195, 21.09665], [5.681799, 1.5195, 26.606774], [6.423576, 0.0, 16.437517], [4.936335, 0.0, 21.903002], [15.814987, 0.0, 27.427968], [12.505839, 1.5195, 16.406591], [11.063335, 1.5195, 21.903002], [9.554858, 1.5195, 27.33997], [3.552463, 0.0, 18.787378], [14.390224, 0.0, 24.273397], [9.679463, 1.5195, 18.787378], [8.22382, 1.5195, 24.266504], [12.765342, 0.0, 15.288531], [11.352103, 0.0, 20.805496], [9.88319, 0.0, 26.259886], [6.73482, 1.5195, 15.356734], [5.225103, 1.5195, 20.805496], [16.070285, 1.5195, 26.32929], [6.810531, 0.0, 18.219718], [5.364543, 0.0, 23.683923], [12.922953, 1.5195, 18.199159], [11.491543, 1.5195, 23.683923], [9.5692, 0.0, 15.916277], [8.100739, 0.0, 21.388273], [6.689881, 0.0, 26.923479], [3.360419, 1.5195, 15.934486], [14.227739, 1.5195, 21.388273], [12.774275, 1.5195, 26.791637]]}}, "run_times": ["r²SCAN relaxation of a strained layer in the DFT code (20 atoms): 63 s on 16 vCPUs (Intel Xeon).", "r²SCAN bands and permittivity of a strained layer in the DFT code (20 atoms): 110 s on 16 vCPUs (AMD EPYC).", "r²SCAN, HSE06, dielectric-dependent hybrid and spin–orbit levels of a strained layer in the DFT code (20 atoms): 191 s on 16 vCPUs (AMD EPYC).", "r²SCAN relaxation of a strained layer in the DFT code (20 atoms): 17 s on 16 vCPUs (AMD EPYC).", "r²SCAN bands and permittivity of a strained layer in the DFT code (20 atoms): 202 s on 16 vCPUs (AMD EPYC).", "r²SCAN, HSE06, dielectric-dependent hybrid and spin–orbit levels of a strained layer in the DFT code (20 atoms): 48 s on 16 vCPUs (AMD EPYC).", "r²SCAN relaxation of the superlattice (100 atoms): 76 s on 16 vCPUs (AMD EPYC)."]}